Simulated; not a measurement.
{"formula": "LaZnSbO", "space_group": "P4/nmm", "property": "point defect", "of": {"defect": "Sb on O's site"}, "method": {"name": "r²SCAN supercell at one k-point, searched from several starting structures in PBEsol, corrected for its size, and set against HSE06's band edges", "program": "VASP 6.6.1, with our DFT code for the band edges and the permittivity, and pydefect 0.10.1 for the correction"}, "notes": ["Charges from +1 to −1 were calculated, in a supercell of 48 atoms whose images lie 9.5 Å apart. There, at one mean-value k-point, away from Γ, VASP relaxed eight defect structures with PBEsol, and then, with r²SCAN, the best at each charge that the defect held. A relaxation stops, often at its first step in the second functional, once it is predicted to gain under 4 meV more in the first or 8 meV in the second, and that gain is counted. One that runs out of steps may have up to 50 meV left. The size correction (after Kumagai and Oba) uses a static permittivity of 24 to 26 by axis, from our DFT code's perturbation theory with r²SCAN. That functional gives this crystal a direct gap of only 0.20 eV, so the permittivity is a rough one, from a coarse k-mesh that avoids the points of high symmetry.", "Only the nearest neighbours are listed, so longer bonds may be left out.", "The remaining notes are on the crystal's structure and ground state.", "With spin–orbit coupling a gap in r²SCAN is usually too narrow, so it needn't be nearer the real one than the gap without."], "caution": "Some of these results are doubtful; see the notes after them.", "structure": {"origin_choice": 2, "cell": {"a": 4.228, "c": 9.602}, "sites": [["La", "2c", 0.25, 0.25, 0.3796], ["Zn", "2a", 0.75, 0.25, 0], ["Sb", "2c", 0.25, 0.25, 0.8226], ["O", "2b", 0.75, 0.25, 0.5]], "relaxed_in": "r²SCAN", "starting_structure": "a calculated one from the Materials Project"}, "values": {"host_band_gap_eV": 0.58, "stable_charges": [1, -1], "transition_levels": [{"charges": "+1/-1", "above_valence_band_eV": 0.33, "below_conduction_band_eV": 0.25}], "formation_energy_with_fermi_level_at_valence_band_top_eV": {"+1": 4.48, "0": 5.0, "-1": 5.14}, "formation_energy_with_fermi_level_in_mid_gap_eV": 4.77, "growth_for_these_energies": {"favours_the_defect": "most", "chemical_potentials_from_elements_at_0_K_eV": {"Sb": -0.13, "O": -4.6}, "in_equilibrium_with": ["solid ZnSb₂ (structure by analogy)", "solid LaZn₁₃ from the Materials Project", "solid La₂ZnSb₄ from the Materials Project"]}, "opposite_growth": {"chemical_potentials_from_elements_at_0_K_eV": {"Sb": -0.21, "O": -3.27}, "in_equilibrium_with": ["elemental Zn", "solid La₂O₃ from the Materials Project", "solid ZnO from the Materials Project"], "adds_to_formation_energy_eV": 1.41}}, "ground_state": {"method": "r²SCAN", "program": "our DFT code", "energy_above_hull_meV_per_atom": 0, "magnetic_order": "none"}, "notes_on_the_results": {"notes": ["Aligned by the mean electrostatic potential, HSE06's valence-band top lies 0.17 eV below r²SCAN's, and its conduction-band bottom 0.23 eV above r²SCAN's, whose gap is 0.19 eV with the supercell's settings. Spin–orbit coupling is left out, and may narrow that gap by up to a few tenths of an eV. Unless it is said below, a deep level stays put while those edges move, so its depth changes by that edge's shift.", "The level (+1/−1) takes more than one electron at once (negative U), and there the charge 0 lies 0.20 eV higher.", "At a charge of −1, it has 4 La at 2.90 to 3.01 Å, 4 O at 3.10 to 3.49 Å and 1 Sb at 3.25 Å, where O had 4 La at 2.41 Å and 4 O at 2.99 Å, and lies 0.5 Å off the site, and 2 La atoms have moved 0.6 to 0.8 Å away from the defect's site. At a charge of +1, it has 1 Sb at 2.84 Å, 4 La at 2.95 to 3.14 Å and 3 O at 3.08 to 3.45 Å, where O had 4 La at 2.41 Å and 3 O at 2.99 Å, and lies 0.9 Å off the site, and 3 La atoms have moved 0.7 to 0.8 Å away from the defect's site.", "O₂ is taken as no richer than at 1000 K and 1 bar, and all else is at 0 K. The supercell's shape and volume were held, and the strain around this Sb reaches its images, so the formation energies may be too high or too low.", "The remaining notes are on the crystal's structure and ground state.", "In r²SCAN, a gap as narrow as this crystal's is often half the real one, or less."], "on_the_method": {"known_error": "This sort of defect wasn't checked systematically, but donors' levels deeper than 0.1 eV were 0.4 eV from measured ones on average, and anion vacancies' 0.6 eV; formation energies were 0.5 eV off for Schottky and Frenkel pairs, nearly all in halides, and a like calculation of neutral oxygen vacancies was 0.8 eV off."}}, "run_times": {"this_property": ["Our DFT code, r²SCAN single point (8 atoms, 64 k-points): 8 s on 4 vCPUs (Intel Xeon).", "Our DFT code, HSE06 single point (8 atoms, 147 k-points): 2.0 min on 16 vCPUs (Intel Xeon).", "Our DFT code, HSE06 single point with band energies, 5 runs (8 atoms, 147 k-points): from 2.5 min (bands at 5 k-points) to 4.9 min (bands at 9 k-points) on 16 vCPUs (Intel Xeon), summing to 19 min.", "Our DFT code, r²SCAN single point with band energies (8 atoms, 147 k-points, bands at 4 k-points): 11 s on 4 vCPUs (Intel Xeon).", "Our DFT code, r²SCAN DFPT permittivity and Born charges with their ground state (8 atoms, 75 k-points): 5.6 min on 4 vCPUs (Intel Xeon).", "Our DFT code, r²SCAN DFPT Γ-point phonons with their ground state (8 atoms, 75 k-points): 6.2 min on 16 vCPUs (Intel Xeon).", "pydefect, finite-size charge corrections, 7 runs: 2 to 3 s each on 4 vCPUs (AMD EPYC), summing to 15 s.", "Its runs, timed or not, include those on the perfect crystal, and any on an element, but not those behind its hull of competing phases."]}}